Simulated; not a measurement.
{"formula": "HfZnSi", "space_group": "Pnma", "property": "plasma frequency and Fermi velocity", "method": {"name": "r²SCAN", "program": "The DFT code and BoltzTraP2 26.3.1", "known_error": "In our tests on 28 metals, its plasma frequencies missed the measured ones by 13% in the median and were mostly too high, most of all in the magnets Fe and FeSn, at 1.7 and 2.6 times the measured."}, "notes": ["BoltzTraP2 interpolated the bands from 3312 irreducible k-points. The sums over the Fermi surface are at 300 K, without spin–orbit coupling. The plasma frequency is Drude's, unscreened. All electrons are taken to have one mean free path λ, which isn't calculated. Correlations that make electrons heavier are left out."], "structure": {"cell": {"a": 6.435, "b": 3.848, "c": 7.68}, "sites": [["Hf", "4c", 0.0133, 0.25, 0.1748], ["Zn", "4c", 0.1701, 0.25, 0.5798], ["Si", "4c", 0.2802, 0.25, 0.8869]], "relaxed_in": "r²SCAN", "starting_structure": "a calculated one from the Alexandria database"}, "values": {"plasma_frequency_eV": 2.61, "rms_fermi_velocity_1e5_m_per_s": 5.23, "resistivity_times_mean_free_path_1e-16_ohm_m2": 42.2, "lowest_plasma_frequency_eV": 2.51, "highest_plasma_frequency_eV": 2.69, "resistivity_times_mean_free_path_along_best_axis_1e-16_ohm_m2": 39.3, "resistivity_times_mean_free_path_along_worst_axis_1e-16_ohm_m2": 45.2}, "ground_state": {"method": "r²SCAN", "program": "dft", "energy_above_hull_meV_per_atom": 67, "magnetic_order": "none"}, "notes_on_the_results": {"notes": ["The plasma frequency is 2.69 eV along a, 2.62 along c and 2.51 along b, with a root mean square of 2.61. On their own k-mesh, these sums have 0.15 states per eV and atom at the Fermi level.", "The resistivity times λ is 39.3 × 10⁻¹⁶ Ω m² along a, 42.4 along b and 45.2 along c, with a harmonic mean of 42.2."]}, "run_times": {"this_property": ["r²SCAN single point with band energies, 10 runs (12 atoms, 240 k-points): from 9 s (bands at 184 k-points) to 81 s (bands at 1,232 k-points) on 16 vCPUs, summing to 5.1 min.", "BoltzTraP2, band interpolation and Boltzmann transport, 4 runs (12 atoms, 4 bands): from 4 s (84 irreducible k-points) to 10 s (1,232 irreducible k-points) on 4 vCPUs (AMD EPYC), summing to 23 s.", "BoltzTraP2, band interpolation and Boltzmann transport (12 atoms, 4 bands, 3,312 irreducible k-points): 47 s on 32 vCPUs (AMD EPYC).", "Together these used 1.8 vCPU-hours."]}}